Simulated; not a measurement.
{"formula": "La3SiTe2", "space_group": "Fddd", "property": "electric field gradients and quadrupole couplings", "method": {"name": "r²SCAN+rVV10", "program": "dft", "known_error": "In our tests on 74 crystals, 83 quadrupole couplings of various elements lay typically 10% from the measured ones, and within 25% four times in five, though small ones can be far off."}, "notes": ["The gradients are for atoms at rest. Vzz is the tensor's principal value of largest size. A coupling is the size of eQVzz/h, for the isotope's tabulated quadrupole moment Q (Stone, IAEA, INDC(NDS)-0833, 2021). A site's number counts its element's sites in the structure's order.", "Spin–orbit coupling is left out, which can move the gradients at and beside Te. In our tests it moved some heavy elements' by next to nothing, and Bi's in Bi₂Se₃ by over half."], "caution": "Some of these results are doubtful; see the notes after them.", "values": {"sites": {"La1": {"Vzz_1e21_V_per_m2": 3.7, "asymmetry": 0.38, "Vzz_axis": "along b (towards a neighbouring Te)", "isotope": "139La", "quadrupole_coupling_size_MHz": 18.4, "highest_NQR_line_MHz": 3.89}, "La2": {"Vzz_1e21_V_per_m2": 4.67, "asymmetry": 0.39, "Vzz_axis": "towards a neighbouring Te", "isotope": "139La", "quadrupole_coupling_size_MHz": 23.3, "highest_NQR_line_MHz": 4.91}, "Si": {"Vzz_1e21_V_per_m2": 0.25, "asymmetry": 0.04}, "Te1": {"Vzz_1e21_V_per_m2": -3.21, "asymmetry": 0.42}, "Te2": {"Vzz_1e21_V_per_m2": 2.67, "asymmetry": 0.37}}}, "structure": {"origin_choice": 2, "cell": {"a": 9.098, "b": 12.803, "c": 27.029}, "sites": [["La", "16e", 0.3521, 0.125, 0.125], ["La", "32h", 0.1142, 0.3645, 0.2125], ["Si", "16g", 0.125, 0.125, 0.0414], ["Te", "16g", 0.125, 0.125, 0.3776], ["Te", "16g", 0.125, 0.125, 0.5443]], "relaxed_in": "r²SCAN+rVV10", "starting_structure": "a calculated one from the Alexandria database"}, "ground_state": {"method": "r²SCAN+rVV10", "program": "dft", "energy_above_hull_meV_per_atom": 0, "magnetic_order": "none"}, "notes_on_the_results": {"notes": ["At Si, Te1 and Te2, a coarser mesh of k-points may change the gradient by up to a quarter, or by 0.04 × 10²¹ V/m² where it is small."]}, "run_times": {"this_property": ["r²SCAN+rVV10 single point with electric field gradients, 2 runs (24 atoms): 26 s (135 k-points) and 49 s (256 k-points) on 16 vCPUs (AMD EPYC)."]}}